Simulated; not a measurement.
{"formula": "Nb5Sn2Ge", "space_group": "I4/mcm", "property": "plasma frequency and Fermi velocity", "method": {"name": "r²SCAN", "program": "The DFT code and BoltzTraP2 26.3.1", "known_error": "In our tests on 28 metals, its plasma frequencies missed the measured ones by 13% in the median and were mostly too high, most of all in the magnets Fe and FeSn, at 1.7 and 2.6 times the measured."}, "notes": ["BoltzTraP2 interpolated the bands from 3272 irreducible k-points. The sums over the Fermi surface are at 300 K, without spin–orbit coupling. The plasma frequency is Drude's, unscreened. All electrons are taken to have one mean free path λ, which isn't calculated. Correlations that make electrons heavier are left out."], "values": {"plasma_frequency_eV": 3.03, "rms_fermi_velocity_1e5_m_per_s": 3.34, "resistivity_times_mean_free_path_1e-16_ohm_m2": 19.9, "lowest_plasma_frequency_eV": 2.82, "highest_plasma_frequency_eV": 3.41, "resistivity_times_mean_free_path_along_best_axis_1e-16_ohm_m2": 18.0, "resistivity_times_mean_free_path_along_worst_axis_1e-16_ohm_m2": 21.1}, "structure": {"cell": {"a": 10.638, "c": 5.184}, "sites": [["Nb", "4b", 0, 0.5, 0.25], ["Nb", "16k", 0.0706, 0.2173, 0], ["Sn", "8h", 0.169, 0.669, 0], ["Ge", "4a", 0, 0, 0.25]], "relaxed_in": "r²SCAN", "starting_structure": "a calculated one, made by putting other elements into a structure from the Materials Project or the Crystallography Open Database and relaxing it with the learned potential PET-OMat"}, "ground_state": {"method": "r²SCAN", "program": "dft", "energy_above_hull_meV_per_atom": 0, "magnetic_order": "none"}, "notes_on_the_results": {"notes": ["The plasma frequency is 2.82 eV in the ab plane and 3.41 along c, with a root mean square of 3.03. On their own k-mesh, these sums have 0.58 states per eV and atom at the Fermi level.", "The resistivity times λ is 21.1 × 10⁻¹⁶ Ω m² in the ab plane and 18.0 along c, with a harmonic mean of 19.9."]}, "run_times": {"this_property": ["r²SCAN single point with band energies, 14 runs (16 atoms, 160 k-points): from 11 s (bands at 42 k-points) to 66 s (bands at 1,091 k-points) on 16 vCPUs (AMD EPYC), summing to 9.1 min.", "BoltzTraP2, band interpolation and Boltzmann transport, 5 runs (16 atoms): from 4 s (9 bands, 42 irreducible k-points) to 19 s (10 bands, 1,170 irreducible k-points) on 4 vCPUs, summing to 39 s.", "BoltzTraP2, band interpolation and Boltzmann transport (16 atoms, 10 bands, 3,272 irreducible k-points): 53 s on 32 vCPUs (AMD EPYC).", "Together these used 2.9 vCPU-hours."]}}